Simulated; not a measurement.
{"formula": "K3NaFeCl6", "space_group": "C2/m", "property": "effective masses", "method": {"name": "r²SCAN+U+rVV10 without spin–orbit coupling or phonons, as the bare bands' conductivity masses, averaged over each edge's carriers at 300 K", "program": "The DFT code and BoltzTraP2 26.3.1"}, "notes": ["A carrier's mass is the harmonic mean over directions.", "The distance to the next band is the least at one k-point, among the states within 0.1 eV of the edge.", "The moments are held in their order, which a real crystal may have lost at 300 K. Another order, even of nearly the same energy, can halve or double a heavy mass.", "Values are capped at 50 mₑ. A heavier mass is only rough, and the interpolation's noise can make it far too light.", "These masses can depend strongly on the U, and with the same U two codes differed by a quarter in one of our tests. Real carriers in such a crystal may hop as small polarons, which are left out.", "The remaining notes are on the crystal's structure and ground state.", "In our tests on five chlorides and bromides, the gap in r²SCAN with a U was up to 1.5 eV too narrow.", "r²SCAN+U+rVV10 can choose the wrong magnetic order, or give one to a crystal that really has none.", "With a U, an order of the d orbitals can distort a crystal far more than it really does."], "caution": "Some of these results are doubtful; see the notes after them.", "values": {"electron_mass_mₑ": 27, "electron_masses_by_direction_mₑ": {"along a": 12, "along b": 39, "normal to the ab plane": "over 50"}, "electron_density_of_states_mass_mₑ": 10, "effective_density_of_conduction_states_at_300_K_per_cm3": 8e+20, "distance_to_the_next_conduction_band_of_its_spin_eV": 0.18, "hole_mass_mₑ": "over 50", "hole_masses_by_direction_mₑ": {"along a": "over 50", "normal to the ab plane": "over 50", "along b": "over 50"}, "hole_density_of_states_mass_mₑ": 20, "effective_density_of_valence_states_at_300_K_per_cm3": 2.3e+21, "distance_to_the_next_valence_band_of_its_spin_eV": 0.45}, "structure": {"cell": {"a": 8.601, "b": 12.633, "c": 6.71, "beta": 121.99}, "sites": [["K", "2a", 0, 0, 0], ["K", "4f", 0.25, 0.25, 0.5], ["Na", "2b", 0, 0.5, 0], ["Fe", "2d", 0, 0.5, 0.5], ["Cl", "4i", 0.2214, 0, 0.5359], ["Cl", "8j", 0.1387, 0.3608, 0.8123]], "relaxed_in": "r²SCAN+U+rVV10 (U = 2.5 eV on Fe)", "starting_structure": "a calculated one from the Materials Project"}, "ground_state": {"method": "r²SCAN+U+rVV10", "program": "dft", "energy_above_hull_meV_per_atom": 70, "magnetic_order": "antiferromagnetic"}, "notes_on_the_results": {"notes": ["Electrons: 12.0 mₑ along a, 39.2 along b and 1100 normal to the ab plane, with a harmonic mean of 27.4. Their density-of-states mass, with all bands and valleys, is 10.0 mₑ. At the edge's own wavevector, the next band of its spin lies 0.25 eV higher. Among the states within 0.1 eV of the edge, that vertical distance falls to about 0.18 eV.", "Holes: 75 mₑ along a, 2000 normal to the ab plane and 20000 along b, with a harmonic mean of 220. Their density-of-states mass, with all bands and valleys, is 20.5 mₑ. At the edge's own wavevector, the next band of its spin lies 0.77 eV lower. Among the states within 0.1 eV of the edge, that vertical distance falls to about 0.45 eV.", "The magnetic cell is twice as large as the crystal's primitive cell. That folds the bands, so the next band can be the same one, brought from another wavevector.", "The remaining notes are on the crystal's structure and ground state.", "The crystal's relaxation began in space group R-3m with 11 atoms in the primitive cell, and didn't keep that symmetry.", "The crystal lies 70 meV per atom above another structure of this formula, one from the Materials Project in space group C2/c."], "on_the_method": {"known_error": "We have no test on magnets or on bands as narrow as its electrons' and holes', whose masses depend strongly on the functional and the U, and whose real carriers often hop as small polarons."}}, "run_times": {"this_property": ["r²SCAN+U+rVV10 single point with band energies, 4 runs (22 atoms, 75 k-points, spin-polarised): from 26 s (bands at 32 k-points) to 1.9 min (bands at 320 k-points) on 16 vCPUs (AMD EPYC), summing to 5.0 min.", "BoltzTraP2, band interpolation and Boltzmann transport (22 atoms, 8 bands, 93 irreducible k-points): 3 s on 4 vCPUs (AMD EPYC).", "Together these used 80 vCPU-minutes."]}}